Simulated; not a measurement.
{"formula": "Ca3Ga5", "space_group": "Cmcm", "property": "Seebeck coefficient against doping and temperature", "of": {"carriers": "electrons"}, "method": {"name": "Boltzmann equation at a constant relaxation time, on r²SCAN's bands with spin–orbit coupling", "program": "The DFT code and BoltzTraP2 26.3.1", "known_error": "In our tests on six undoped semimetals at 300 K, it had the wrong sign in four, and missed the measured coefficients by 9 to 177 μV/K. In later tests with the DFT code on ScAs and WSi₂, whose bands overlap by over 1 eV, it had the right signs, and missed their small coefficients by up to 7 μV/K. Our only test on a doped crystal whose bands overlap by over 0.1 eV in r²SCAN was Cu₃SbSe₄, which is really a semiconductor, and there it missed measured coefficients by up to 340 μV/K. Our checks add no k-points between the lines that a note describes, so a value can occasionally be off by several times what they show, above all where many bands cross near an edge, as in a supercell."}, "notes": ["Each mass is that of one parabolic band with as many electrons and the same conductivity or Seebeck coefficient. Those are of the electrons alone, and count the undoped crystal's own among them. The Seebeck mass is null where no such band was found.", "The values without an axis are for grains of all orientations side by side.", "While one sign of carrier conducts, the coefficient depends on how the relaxation time changes with energy, and not on its length. The second set of values has scattering in proportion to the density of states, which in doped crystals missed measurements by more, nearly always falling short, and sometimes had the wrong sign. Among undoped semimetals it had the measured sign in CoSi, NbP, NbAs, TaAs and ScAs, but on r²SCAN's bands not in Fe₂VAl.", "Doping only moves the Fermi level in the static crystal's bands, which is crude at 10²¹ per cm³. Phonon drag and polarons are left out, and whether the crystal can be so doped or so heated isn't calculated."], "caution": "Some of these results are doubtful; see the notes after them.", "structure": {"cell": {"a": 4.424, "b": 10.715, "c": 14.946}, "sites": [["Ca", "4c", 0, 0.1294, 0.25], ["Ca", "8f", 0, 0.4107, 0.1094], ["Ga", "4c", 0, 0.8353, 0.25], ["Ga", "8f", 0, 0.116, 0.0335], ["Ga", "8f", 0, 0.2922, 0.5996]], "relaxed_in": "r²SCAN", "starting_structure": "a calculated one from the Materials Project"}, "values": {"net_doping_per_cm3": [1e+18, 1e+19, 1e+20, 1e+21], "seebeck_coefficient_microvolt_per_K": {"300 K": [5, 5, 5, 8], "600 K": [11, 11, 12, 16], "900 K": [19, 19, 19, 22]}, "seebeck_coefficient_with_scattering_by_density_of_states_microvolt_per_K": {"300 K": [2, 2, 2, 3], "600 K": [5, 5, 5, 9], "900 K": [9, 9, 10, 17]}, "seebeck_coefficient_by_axis_microvolt_per_K": {"a": {"300 K": [2, 2, 3, 7], "600 K": [7, 7, 7, 14], "900 K": [13, 13, 14, 20]}, "b": {"300 K": [2, 2, 2, 2], "600 K": [7, 7, 6, 6], "900 K": [11, 11, 11, 8]}, "c": {"300 K": [13, 13, 13, 16], "600 K": [26, 26, 27, 30], "900 K": [38, 38, 39, 40]}}, "conductivity_over_relaxation_time_1e18_per_ohm_m_s": {"300 K": [170, 170, 170, 160], "600 K": [170, 170, 170, 160], "900 K": [170, 170, 170, 160]}, "conductivity_over_relaxation_time_by_axis_1e18_per_ohm_m_s": {"a": {"300 K": [310, 310, 310, 290], "600 K": [300, 300, 300, 290], "900 K": [300, 300, 300, 280]}, "b": {"300 K": [86, 86, 86, 84], "600 K": [87, 87, 86, 84], "900 K": [88, 88, 87, 84]}, "c": {"300 K": [120, 120, 120, 100], "600 K": [120, 120, 120, 100], "900 K": [120, 120, 120, 100]}}, "undoped_seebeck_coefficient_microvolt_per_K": {"300 K": 5, "600 K": 11, "900 K": 19}, "undoped_seebeck_coefficient_with_scattering_by_density_of_states_microvolt_per_K": {"300 K": 2, "600 K": 5, "900 K": 9}, "undoped_seebeck_coefficient_by_axis_microvolt_per_K": {"a": {"300 K": 2, "600 K": 7, "900 K": 13}, "b": {"300 K": 2, "600 K": 7, "900 K": 11}, "c": {"300 K": 13, "600 K": 26, "900 K": 38}}, "undoped_conductivity_over_relaxation_time_1e18_per_ohm_m_s": {"300 K": 170, "600 K": 170, "900 K": 170}, "undoped_conductivity_over_relaxation_time_by_axis_1e18_per_ohm_m_s": {"a": {"300 K": 310, "600 K": 300, "900 K": 300}, "b": {"300 K": 86, "600 K": 87, "900 K": 88}, "c": {"300 K": 120, "600 K": 120, "900 K": 120}}, "undoped_carriers_of_each_sign_per_cm3": {"300 K": 3.2e+21, "600 K": 3.2e+21, "900 K": 3.2e+21}, "fermi_level_above_the_conduction_band_bottom_eV": {"300 K": [1.07, 1.07, 1.08, 1.16], "600 K": [1.07, 1.07, 1.08, 1.16], "900 K": [1.07, 1.07, 1.08, 1.16]}, "conductivity_mass_in_electron_masses": {"300 K": [1.9, 1.9, 1.9, 2.0], "600 K": [1.9, 1.9, 1.9, 2.0], "900 K": [1.9, 1.9, 1.9, 2.0]}, "seebeck_mass_in_electron_masses": {"300 K": [null, null, null, null], "600 K": [null, null, null, null], "900 K": [null, null, null, 0.12]}, "overlap_of_these_bands_eV": 1.85}, "ground_state": {"method": "r²SCAN", "program": "dft", "energy_above_hull_meV_per_atom": 0, "magnetic_order": "none"}, "notes_on_the_results": {"notes": ["The undoped crystal's own electrons and holes change the coefficient by 10 μV/K or more up to 10²¹ per cm³ at 300 K, up to 10²¹ at 600 K and up to 10²¹ at 900 K, and the second set's often at heavier doping and lower temperature too. Those values, of which some even have their sign reversed, hang on the overlap, and on giving electrons and holes the same relaxation time. r²SCAN can close a real gap. HSE06 gives these bands no gap.", "The bands have an overlap of 1.85 eV, against an overlap of 1.80 eV without spin–orbit coupling. A narrow gap or an overlap can change much with the method, and these results with it.", "The sums count the calculated bands' states within 1.2 eV of the band edges, with BoltzTraP2's limit on the Fermi function's argument (fd._FD_XMAX) set to 60. For the second set, our script finds the mean squared velocity at each energy in bins of 0.005 meV, on up to eight randomly shifted k-meshes.", "BoltzTraP2 interpolated the bands from 2,931 k-points that symmetry leaves distinct, and misses further points in and around the overlap by about 4 meV. The crystal's lattice planes lie up to 14.9 Å apart, so each k-point near a band edge was put on a line of 16 across the zone, at right angles to those planes. As a check, the sums were repeated with lines of half as many, and with a Fourier series that is smoother from one line to the next, and on a coarser mesh of the interpolated bands, each time with other random shifts. That changes the given tables of Seebeck coefficients and conductivities by 2% or less, with a coefficient's size taken as at least 86 μV/K and at most 500.", "If the real crystal has a gap, even HSE06 may leave it too narrow or closed, since the structure was relaxed without one, which can move the bonds that set it.", "The undoped values hang on the overlap, and the coefficient above all on the assumption that electrons and holes have the same relaxation time.", "No doping that was calculated gives the coefficient the carriers' own sign, so they have no power factor."]}, "run_times": {"this_property": ["r²SCAN+SOC single point with band energies, 6 runs (16 atoms, 160 k-points): from 50 s (bands at 32 k-points) to 2.3 min (bands at 165 k-points) on 16 vCPUs (AMD EPYC), summing to 11 min.", "r²SCAN+SOC single point with band energies, 12 runs (16 atoms, 160 k-points, bands at 188 k-points): 4.9 to 9.3 min each on 16 vCPUs (Intel Xeon), summing to 78 min.", "BoltzTraP2, band interpolation and Boltzmann transport, 4 runs (16 atoms, 20 bands): from 84 s (2,040 irreducible k-points) to 2.5 min (2,931 irreducible k-points) on 4 vCPUs, summing to 7.1 min.", "Together these used 24 vCPU-hours."]}}